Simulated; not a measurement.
{"formula": "Na2U2SiO8F2", "space_group": "I4_1/amd", "property": "Seebeck coefficient against doping and temperature", "of": {"carriers": "holes"}, "method": {"name": "Boltzmann equation at a constant relaxation time, on r²SCAN's bands with spin–orbit coupling", "program": "The DFT code and BoltzTraP2 26.3.1", "known_error": "In our only tests with gaps over 1 eV in r²SCAN, on three oxides and TiCoSb, whose gaps reach 2.2 eV, it fell short of all 14 measured coefficients, typically by a third. Our checks add no k-points between the lines that a note describes, so a value can occasionally be off by several times what they show, above all where many bands cross near an edge, as in a supercell."}, "notes": ["Each mass is that of one parabolic band with as many holes and the same conductivity or Seebeck coefficient.", "The values without an axis are for grains of all orientations side by side.", "While one sign of carrier conducts, the coefficient depends on how the relaxation time changes with energy, and not on its length. The second set of values has scattering in proportion to the density of states, which in doped crystals missed measurements by more, nearly always falling short, and sometimes had the wrong sign.", "The highest power factor is sought among the dopings of 10¹⁷ to 10²¹ per cm³ that give the coefficient the carriers' own sign, and leave the Fermi level within 0.5 eV of the gap.", "Doping only moves the Fermi level in the static crystal's bands, which is crude at 10²¹ per cm³. Phonon drag and polarons are left out, and whether the crystal can be so doped or so heated isn't calculated.", "The remaining notes are on the crystal's structure and ground state.", "Where empty 5f levels set the gap, that in r²SCAN can be far narrower than a hybrid functional's, and we haven't tested it against measurement.", "With spin–orbit coupling a gap in r²SCAN is usually too narrow, so it needn't be nearer the real one than the gap without."], "caution": "Some of these results are doubtful; see the notes after them.", "structure": {"origin_choice": 2, "cell": {"a": 6.96, "c": 18.433}, "sites": [["Na", "8c", 0, 0, 0], ["U", "8e", 0, 0.25, 0.2014], ["Si", "4b", 0, 0.25, 0.375], ["O", "16h", 0, 0.0108, 0.7971], ["O", "16h", 0, 0.0732, 0.4324], ["F", "8e", 0, 0.25, 0.0815]], "relaxed_in": "r²SCAN", "starting_structure": "a measured one from the Crystallography Open Database"}, "values": {"net_doping_per_cm3": [1e+18, 1e+19, 1e+20, 1e+21], "seebeck_coefficient_microvolt_per_K": {"300 K": [565, 368, 185, 58], "600 K": [665, 468, 273, 100], "900 K": [720, 522, 325, 139]}, "seebeck_coefficient_with_scattering_by_density_of_states_microvolt_per_K": {"300 K": [500, 303, 120, -2], "600 K": [595, 397, 203, 35], "900 K": [657, 459, 262, 79]}, "seebeck_coefficient_by_axis_microvolt_per_K": {"a": {"300 K": [564, 368, 185, 65], "600 K": [670, 472, 278, 106], "900 K": [726, 528, 332, 146]}, "c": {"300 K": [566, 369, 183, 29], "600 K": [649, 451, 255, 71], "900 K": [695, 497, 299, 106]}}, "conductivity_over_relaxation_time_1e18_per_ohm_m_s": {"300 K": [0.014, 0.14, 1.3, 8.5], "600 K": [0.0096, 0.095, 0.91, 6.3], "900 K": [0.0063, 0.062, 0.6, 4.6]}, "conductivity_over_relaxation_time_by_axis_1e18_per_ohm_m_s": {"a": {"300 K": [0.017, 0.17, 1.5, 10], "600 K": [0.011, 0.11, 1.1, 7.7], "900 K": [0.0076, 0.075, 0.73, 5.7]}, "c": {"300 K": [0.0098, 0.097, 0.92, 5.0], "600 K": [0.0062, 0.061, 0.58, 3.5], "900 K": [0.0036, 0.036, 0.35, 2.4]}}, "fermi_level_below_the_valence_band_top_eV": {"300 K": [-0.11, -0.05, 0.03, 0.15], "600 K": [-0.28, -0.16, -0.04, 0.11], "900 K": [-0.49, -0.31, -0.13, 0.07]}, "conductivity_mass_in_electron_masses": {"300 K": [2.0, 2.0, 2.1, 3.3], "600 K": [2.9, 3.0, 3.1, 4.5], "900 K": [4.5, 4.5, 4.7, 6.1]}, "seebeck_mass_in_electron_masses": {"300 K": [1.7, 1.7, 1.8, 2.0], "600 K": [1.9, 1.9, 1.9, 1.8], "900 K": [1.9, 1.9, 1.9, 1.8]}, "highest_power_factor_over_relaxation_time_1e10_W_per_m_K2_s": {"300 K": 4.8, "600 K": 8.7, "900 K": 9.9}, "doping_at_that_power_factor_per_cm3": {"300 K": 2e+20, "600 K": 3e+20, "900 K": 5e+20}, "seebeck_coefficient_at_that_power_factor_microvolt_per_K": {"300 K": 139, "600 K": 177, "900 K": 187}, "gap_of_these_bands_eV": 2.12}, "ground_state": {"method": "r²SCAN", "program": "dft", "energy_above_hull_meV_per_atom": 0, "magnetic_order": "none"}, "notes_on_the_results": {"notes": ["Those differ slightly, which adds to the error of any difference between the runs, and can by itself fail a check.", "The bands have a gap of 2.12 eV, against a gap of 2.52 eV without spin–orbit coupling. r²SCAN puts empty f bands too low and filled ones too high, so these results would be unreliable if the narrow f bands of U lay near a band edge, which this calculation doesn't tell.", "Within 0.3 eV of their top, the valence bands have maxima at Γ (one valley).", "The sums count the calculated bands' states within 1.2 eV of the band edges, with BoltzTraP2's limit on the Fermi function's argument (fd._FD_XMAX) set to 60. For the second set, our script finds the mean squared velocity at each energy in bins of 0.005 meV, on up to eight randomly shifted k-meshes.", "BoltzTraP2 interpolated the bands from 182 k-points that symmetry leaves distinct, and misses further points near the edges by about 1 meV. The crystal's lattice planes lie up to 9.2 Å apart, so each k-point near a band edge was put on a line of 16 across the zone, at right angles to those planes. As a check, the sums were repeated with lines of half as many, and with a Fourier series that is smoother from one line to the next, each time with other random shifts. That changes the given tables of Seebeck coefficients and conductivities by 4% or less, with a coefficient's size taken as at least 86 μV/K and at most 500."]}, "run_times": {"this_property": ["r²SCAN+SOC single point with band energies, 2 runs (30 atoms, 32 k-points): 61 s (bands at 18 k-points) and 77 s (bands at 44 k-points) on 16 vCPUs (Intel Xeon).", "r²SCAN+SOC single point with band energies (30 atoms, 32 k-points, bands at 154 k-points): 36 min on 16 vCPUs (Intel Xeon).", "BoltzTraP2, band interpolation and Boltzmann transport, 3 runs (30 atoms, 24 bands): from 18 s (102 irreducible k-points) to 23 s (182 irreducible k-points) on 4 vCPUs (AMD EPYC), summing to 64 s.", "BoltzTraP2, band interpolation and search for valleys (30 atoms, 24 bands, 34 irreducible k-points): 2 s on 4 vCPUs (AMD EPYC).", "Together these used 10 vCPU-hours."]}}